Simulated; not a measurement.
{"title": "First ligand exchange, on GaN(0001), with OH on three in four of the top Ga atoms and H₂O on the rest: SiH₃(NiPr₂) binds at O–H and loses NiPr₂ as HNiPr₂", "sort": "first ligand exchange", "process": "Steps of this sort occur in a precursor's half-cycle of atomic layer deposition. These molecules and this surface are one of many combinations that were calculated for comparison, and need not be a working process.", "equation": "O–H* + SiH₃(NiPr₂) → O–SiH₃* + HNiPr₂", "notation": "A star marks what is bound to the surface. NiPr₂ is diisopropylamido.", "surface": "GaN(0001), with OH on three in four of the top Ga atoms and H₂O on the rest", "molecules": ["SiH₃(NiPr₂), (diisopropylamino)silane (DIPAS)", "HNiPr₂, diisopropylamine"], "series": [{"series": "on several surfaces: SiH₃(NiPr₂) binds at X–H and loses NiPr₂ as HNiPr₂", "what_changes": "the surface", "here": "GaN(0001), with OH on three in four of the top Ga atoms and H₂O on the rest"}], "method": {"slab": "The slab was cut from the bulk crystal, with 4 bilayers, and H on three in four of the back's N atoms, which fills its bands. The lowest 2 bilayers and those H are held. The top's arrangement is the lowest in DFT of several that annealing with the learned potential PET-MAD-S proposed. The cell has r²SCAN+rVV10's own lattice constants. The slab is undoped, so the field of the crystal's spontaneous polarisation isn't screened by carriers. For this record DFT relaxed all but the 57 held atoms of the slab's 132 (Ga₄₈N₄₈H₂₄O₁₂), in a periodic cell of 11.01 by 11.01 Å at 120° (1.05 nm²) that is 30 Å high.", "dft": "Plane-wave PAW DFT in our DFT code, with a cutoff of 540 eV (around which the plane waves fade out), a 2×2 mesh of k-points shifted from Γ by 0.5 and 0.5 of a step, Gaussian smearing of 0.01 eV and a dipole correction. Each gas is one molecule in a box, at the same cutoff. Structures were converged on r²SCAN+rVV10's own forces, to 0.03 eV/Å unless a doubt says otherwise, by our optimiser, in which a learned potential only chooses the next point. Each energy is then a single point with a search for lower electronic states, magnetic ones included. The values in HSE06-D3(BJ), rev-vdW-DF2, RPBE and ωB97M-V are such single points on r²SCAN+rVV10's structures, and not those methods' own minima or saddles. RPBE has no dispersion term, so can put a state that dispersion binds, as it does a large adsorbed molecule, far too high.", "search": "Paths were searched with the potential PET-MAD (PET-MAD-S 1.6, learned from r²SCAN without spin), with D3(BJ) added. From 11 choices of reacting atoms it relaxed 224 poses with the bonds half made, tried to climb from 34 of them to saddles, and drove the bonds from 20 other starts, and found 13 paths, repeats included. The choices were of these sorts: at an OH₂ bonded to one Ga, with that group's own hydrogen; at an OH bonded to one Ga, with that group's own hydrogen; at an OH₂ bonded to one Ga, with the proton of a neighbour, an OH bonded to one Ga; at an OH bonded to one Ga, with the proton of a neighbour, an OH bonded to one Ga; at an OH₂ bonded to one Ga, with the proton of a neighbour, an OH₂ bonded to one Ga. A second learned potential made 184 further searches for saddles and relaxed 200 poses of the adsorbed gas. 9 of the lowest paths were then tried in DFT. The record gives one that runs downhill from the gas if there is one, and otherwise the lowest, preferring those without side reactions. Each saddle has a negative curvature in DFT, and was followed down on both sides. A lower path, or another reaction altogether, may exist. Any barrier between the gas and the path's start wasn't searched for in DFT.", "zero_point_terms": "They are harmonic, from the vibrations of 14 atoms at and around the reacting bonds, with all the others held. Each is for r²SCAN+rVV10's own states, and needn't suit a method whose value is between others. None is given for a value whose free molecule isn't wholly among those atoms.", "warnings": "The optimiser's points go through the program's interface for dynamics, which can warn of a trajectory's energy whenever the search jumps to an unrelated structure. A real change of electronic state at a given structure shows against its single point, and is then listed as a doubt."}, "known_errors": ["This sort of step missed our check against measurements. Against 4 measured apparent activation energies, of silanes with silica's OH and of water with Al–CH₃, with zero-point terms added, r²SCAN+rVV10 was off by 0.27 eV on average (31% of their mean size), and too low in 2. On the same structures the error was 0.26 eV (30%) in HSE06-D3(BJ), 0.28 eV (33%) in rev-vdW-DF2, 0.48 eV (56%) in RPBE. Of 5 differences over 0.3 eV between those cases, r²SCAN+rVV10 had the right sign in 3, and was off by 0.45 eV (55%) on average. One reference was measured in supercritical CO₂, and one is our slope through two measured rates. No barrier of a metal precursor, or on a nitride, was checked. As a rough test of energies, one molecule's ligand exchanges in r²SCAN+rVV10 released this share of a whole cycle's measured heat, which includes the film's condensation: 72% for Al₂O₃.", "In 97 random steps of this kind, searched with one potential, a second search with twice the tries found a path more than 0.1 eV lower, or one with no barrier, in 16, where barriers averaged 0.9 eV. Three slower ones hadn't ended, and neither search can find a mechanism that wasn't among its routes.", "On our structures, mostly of non-metals, VASP's single points repeated 133 of r²SCAN+rVV10's barriers to 0.008 eV on average (1% of their mean size), and 159 reaction energies to 0.012 eV (1%). A finer k-mesh moved such values by under 0.01 eV on average (under 1%), and by 0.17 eV at most.", "Energies are electronic ones, extrapolated to no smearing, with no zero-point, thermal or entropy terms and no spin–orbit coupling. They hold for this slab and coverage, and the slab's size wasn't varied for this case."], "doubts": ["Some of these results are doubtful; see the notes after them."], "reacting_bonds": {"site_and_mechanism": "at an OH bonded to one Ga, with that group's own hydrogen", "bonds_to_form": ["H118–N140", "Si133–O117"], "bonds_to_break": ["O117–H118"], "bonds_free_to_break_or_stay": ["Si133–N140"]}, "outcome": "Three saddles were found on the path. The path's largest rise is from the path's end to the products apart.", "values": [{"quantity": "barrier", "definition": "The energy of saddle 3 less that of intermediate 1. It's the path's largest rise from a minimum to a later saddle. In HSE06-D3(BJ), RPBE and ωB97M-V, another of the path's saddles or minima gives a larger value, which is the one given.", "eV": {"r²SCAN+rVV10": 0.24, "HSE06-D3(BJ)": 0.26, "rev-vdW-DF2": 0.3, "RPBE": 0.97, "ωB97M-V": 0.3}, "agreement": "The slab's 4 methods with dispersion span 0.06 eV, or 25% of r²SCAN+rVV10's value.", "zero_point_term_to_add_eV": {"r²SCAN+rVV10": 0.01}}, {"quantity": "saddle's energy from the gas", "definition": "The energy of saddle 3 less that of the reactants apart. It's negative where the saddle lies below the gas's level.", "eV": {"r²SCAN+rVV10": -0.33, "HSE06-D3(BJ)": -0.32, "rev-vdW-DF2": -0.15, "RPBE": 1.34, "ωB97M-V": -0.32}, "agreement": "The slab's 4 methods with dispersion agree on the sign, and span 0.18 eV, or 55% of r²SCAN+rVV10's value. RPBE, without dispersion, has the opposite sign to r²SCAN+rVV10."}, {"quantity": "reverse barrier", "definition": "The energy of saddle 3 less that of the path's end. It's the largest such rise on the way back from the path's end.", "eV": {"r²SCAN+rVV10": 0.72, "HSE06-D3(BJ)": 0.76, "rev-vdW-DF2": 0.73, "RPBE": 1.22, "ωB97M-V": 0.77}, "agreement": "The slab's 4 methods with dispersion span 0.05 eV, or 7% of r²SCAN+rVV10's value.", "zero_point_term_to_add_eV": {"r²SCAN+rVV10": 0.03}}, {"quantity": "largest rise", "definition": "Each method's own largest rise from one state to a later one, between the reactants and the products, among the states that it calculated. In r²SCAN+rVV10 it's from the path's end to the products apart.", "eV": {"r²SCAN+rVV10": 0.46, "HSE06-D3(BJ)": 0.44, "rev-vdW-DF2": 0.36, "RPBE": 1.34, "ωB97M-V": 0.51}, "agreement": "The slab's 4 methods with dispersion span 0.15 eV, or 33% of r²SCAN+rVV10's value."}, {"quantity": "adsorption energy", "definition": "The energy of the adsorbed complex less that of the reactants apart. It's negative where the gas binds, before it reacts. Only places near the reacting sites were searched.", "eV": {"r²SCAN+rVV10": -0.57, "HSE06-D3(BJ)": -0.58, "rev-vdW-DF2": -0.46, "RPBE": 0.37, "ωB97M-V": -0.61}, "agreement": "The slab's 4 methods with dispersion agree on the sign, and span 0.15 eV, or 26% of r²SCAN+rVV10's value. RPBE, without dispersion, has the opposite sign to r²SCAN+rVV10."}, {"quantity": "reaction energy", "definition": "The energy of the products apart less that of the reactants apart. It's negative where the step releases energy. The surface after was relaxed from this path's end, and may not be in its lowest form.", "eV": {"r²SCAN+rVV10": -0.59, "HSE06-D3(BJ)": -0.63, "rev-vdW-DF2": -0.52, "RPBE": -0.35, "ωB97M-V": -0.58}, "agreement": "The slab's 4 methods with dispersion agree on the sign, and span 0.11 eV, or 19% of r²SCAN+rVV10's value. RPBE, without dispersion, has the same sign as r²SCAN+rVV10."}, {"quantity": "reaction energy to the lowest product found", "definition": "The same equation's energy, to the lowest product of a separate search over sites and conformers, which a learned potential proposed and DFT relaxed. No path to that product was calculated. This case's series take this value. Its route or site, before it relaxed: at an OH bonded to one Ga, with that group's own hydrogen. In it O127 is bonded to Si133 and Ga94; Si133 is bonded to H134, H135, H136 and O127.", "eV": {"r²SCAN+rVV10": -0.75, "HSE06-D3(BJ)": -0.79, "rev-vdW-DF2": -0.64, "RPBE": -0.46, "ωB97M-V": -0.75}, "agreement": "The slab's 4 methods with dispersion agree on the sign, and span 0.15 eV, or 20% of r²SCAN+rVV10's value. RPBE, without dispersion, has the same sign as r²SCAN+rVV10."}, {"quantity": "reaction energy before anything leaves", "definition": "The energy of the path's end less that of the reactants apart.", "eV": {"r²SCAN+rVV10": -1.05, "HSE06-D3(BJ)": -1.08, "rev-vdW-DF2": -0.88, "RPBE": 0.12, "ωB97M-V": -1.09}, "agreement": "The slab's 4 methods with dispersion agree on the sign, and span 0.21 eV, or 20% of r²SCAN+rVV10's value. RPBE, without dispersion, has the opposite sign to r²SCAN+rVV10."}, {"quantity": "desorption energy of what leaves", "definition": "The energy of the products apart less that of the path's end. It includes the surface's relaxation afterwards, and no barrier to it was searched for.", "eV": {"r²SCAN+rVV10": 0.46, "HSE06-D3(BJ)": 0.44, "rev-vdW-DF2": 0.36, "RPBE": -0.48, "ωB97M-V": 0.51}, "agreement": "The slab's 4 methods with dispersion agree on the sign, and span 0.15 eV, or 33% of r²SCAN+rVV10's value. RPBE, without dispersion, has the opposite sign to r²SCAN+rVV10."}], "rate_constants": {"about": "log₁₀ of rates in s⁻¹ over one saddle at one site, by harmonic transition-state theory. Each takes its method's energies, and r²SCAN+rVV10's quantum vibrations of the atoms that the zero-point terms cover, with those under 50 cm⁻¹ raised to that. The spread is that of the methods with dispersion. It isn't the whole error, since tunnelling, other paths, anharmonic motion and the other atoms' entropy are left out. None is given where a barrier is too low for the theory, or from a molecule that the method binds by under 3kT. They haven't been checked against measurements, and aren't rates of growth or etching.", "tables": [{"of": "From intermediate 1 over saddle 3. In HSE06-D3(BJ) and RPBE another saddle or minimum gives a larger rise, so there the step is probably slower. Another stretch of the step rises by more than this barrier, so the whole step can be slower.", "rates": [{"celsius": 100, "log10_per_second": {"r²SCAN+rVV10": 8.9, "HSE06-D3(BJ)": 9.5, "rev-vdW-DF2": 8.1, "RPBE": null, "ωB97M-V": 8.5}, "spread_in_decades": 1.4}, {"celsius": 200, "log10_per_second": {"r²SCAN+rVV10": 9.6, "HSE06-D3(BJ)": 10.1, "rev-vdW-DF2": 9.0, "RPBE": null, "ωB97M-V": 9.3}, "spread_in_decades": 1.1}, {"celsius": 300, "log10_per_second": {"r²SCAN+rVV10": 10.1, "HSE06-D3(BJ)": 10.4, "rev-vdW-DF2": 9.5, "RPBE": null, "ωB97M-V": 9.8}, "spread_in_decades": 0.9}, {"celsius": 400, "log10_per_second": {"r²SCAN+rVV10": 10.4, "HSE06-D3(BJ)": 10.7, "rev-vdW-DF2": 9.9, "RPBE": null, "ωB97M-V": 10.2}, "spread_in_decades": 0.8}]}, {"of": "Backwards from the path's end over saddle 3. The molecule can desorb instead, so this doesn't rank gases by how readily they react.", "rates": [{"celsius": 100, "log10_per_second": {"r²SCAN+rVV10": 1.8, "HSE06-D3(BJ)": 1.3, "rev-vdW-DF2": 1.7, "RPBE": null, "ωB97M-V": 1.1}, "spread_in_decades": 0.7}, {"celsius": 200, "log10_per_second": {"r²SCAN+rVV10": 3.9, "HSE06-D3(BJ)": 3.5, "rev-vdW-DF2": 3.8, "RPBE": null, "ωB97M-V": 3.3}, "spread_in_decades": 0.6}, {"celsius": 300, "log10_per_second": {"r²SCAN+rVV10": 5.2, "HSE06-D3(BJ)": 4.9, "rev-vdW-DF2": 5.2, "RPBE": null, "ωB97M-V": 4.8}, "spread_in_decades": 0.4}, {"celsius": 400, "log10_per_second": {"r²SCAN+rVV10": 6.2, "HSE06-D3(BJ)": 5.9, "rev-vdW-DF2": 6.1, "RPBE": null, "ωB97M-V": 5.8}, "spread_in_decades": 0.4}]}]}, "states": {"about": "All of these are r²SCAN+rVV10's, unless a key names another method. An atom's number is its place in the cell, and a bonded neighbour is any atom within about 1.3 times the sum of the covalent radii, which at a saddle can be a mere contact. Energies count from the surface before the step, with any arriving gas far away. An imaginary wavenumber is from DFT's curvature along a direction that the optimiser's model gave, so its size is a lower limit. Stiff vibrations are the harmonic ones above 1300 cm⁻¹, of the atoms around the reacting bonds alone. A slab's gap and edges are those of the whole thin slab at its k-points, surface states and underside included, so they aren't the material's own. Those points omit Γ, so they can overstate even the slab's gap, and serve only to compare states. Where a molecule has no bound empty level, its LUMO is a state of its box. The dipole is the whole cell's, and is positive where its positive end is on top.", "in_order": [{"state": "the surface before the step", "is": "a minimum", "lengths_Å": {"O117–H118": 0.97}, "stiff_vibrations_per_cm": [1400, 2694, 3673], "bonded_neighbours_Å": {"O117": "H118 0.97, Ga90 1.85", "H118": "O117 0.97"}, "bader_charges_e": {"O117": -1.26, "H118": 0.6}, "gap_eV": {"r²SCAN+rVV10": 3.03, "HSE06-D3(BJ)": 3.76}, "band_edges_from_the_vacuum_eV": {"r²SCAN+rVV10": {"highest_filled": -6.6, "lowest_empty": -3.56}, "HSE06-D3(BJ)": {"highest_filled": -7.2, "lowest_empty": -3.44}}, "dipole_e_Å": -1.27}, {"state": "the arriving gas", "is": "a molecule of SiC₆H₁₇N", "lengths_Å": {"Si133–N140": 1.72}, "stiff_vibrations_per_cm": [1375, 1408, 2146, 2210, 2216, 3000, 3030], "bonded_neighbours_Å": {"Si133": "H135 1.48, H136 1.48, H134 1.49, N140 1.72", "N140": "C138 1.47, C141 1.47, Si133 1.72"}, "bader_charges_e": {"Si133": 2.9, "N140": -1.54}, "homo_lumo_gap_eV": {"r²SCAN+rVV10": 4.97, "HSE06-D3(BJ)": 5.33}}, {"state": "the adsorbed complex", "is": "a minimum off the path, the lowest that was found with the gas whole, which may lie at another site", "energy_eV": -0.57, "lengths_Å": {"Si133–N140": 1.72, "Si133–H108": 2.92, "H136–H132": 2.09}, "bonded_neighbours_Å": {"H108": "O106 0.96", "H132": "O131 0.97", "Si133": "H136 1.48, H135 1.49, H134 1.49, N140 1.72", "H136": "Si133 1.48", "N140": "C138 1.47, C141 1.48, Si133 1.72"}, "bader_charges_e": {"H108": 0.58, "H132": 0.59, "Si133": 2.9, "H136": -0.7, "N140": -1.54, "sum over the atoms from the gas": 0.02}, "gap_eV": {"r²SCAN+rVV10": 1.99, "HSE06-D3(BJ)": 2.76}, "dipole_e_Å": -1.09}, {"state": "the path's start", "is": "a minimum", "energy_eV": -0.43, "lengths_Å": {"H118–N140": 1.91, "Si133–O117": 3.17, "O117–H118": 1.0, "Si133–N140": 1.75}, "other_bonds_since_the_reactants": "O117–H119 formed, and O113–H119 parted"}, {"state": "saddle 1", "is": "a saddle", "energy_eV": -0.39, "lengths_Å": {"H118–N140": 1.41, "Si133–O117": 3.11, "O117–H118": 1.15, "Si133–N140": 1.79}, "angles_deg": {"O117–H118–N140": 165, "Si133–N140–H118": 97, "H118–O117–Si133": 43, "N140–Si133–O117": 55}, "imaginary_wavenumber_per_cm": 485, "bonded_neighbours_Å": {"O117": "H119 1.01, H118 1.15, Ga90 1.92", "H118": "O117 1.15", "Si133": "H135 1.47, H136 1.48, H134 1.48, N140 1.79", "N140": "C141 1.51, C138 1.52, Si133 1.79"}, "bader_charges_e": {"O117": -1.29, "H118": 0.59, "Si133": 2.88, "N140": -1.45}, "gap_eV": {"r²SCAN+rVV10": 3.03, "HSE06-D3(BJ)": 3.76}, "dipole_e_Å": -0.75, "other_bonds_since_the_reactants": "O117–H119 formed, and O113–H119 parted"}, {"state": "intermediate 1", "is": "a minimum", "energy_eV": -0.57, "lengths_Å": {"H118–N140": 1.06, "Si133–O117": 2.98, "O117–H118": 1.69, "Si133–N140": 1.84}, "bonded_neighbours_Å": {"O117": "H119 0.99, Ga90 1.86", "H118": "N140 1.06", "Si133": "H135 1.47, H136 1.47, H134 1.48, N140 1.84", "N140": "H118 1.06, C141 1.52, C138 1.54, Si133 1.84"}, "bader_charges_e": {"O117": -1.29, "H118": 0.51, "Si133": 2.86, "N140": -1.38}, "gap_eV": {"r²SCAN+rVV10": 3.03, "HSE06-D3(BJ)": 3.76}, "dipole_e_Å": -0.32, "other_bonds_since_the_reactants": "O117–H119 formed, and O113–H119 parted"}, {"state": "saddle 2", "is": "a saddle", "energy_eV": -0.45, "lengths_Å": {"H118–N140": 1.04, "Si133–O117": 2.29, "O117–H118": 2.31, "Si133–N140": 1.87}, "angles_deg": {"O117–H118–N140": 108, "Si133–N140–H118": 106, "H118–O117–Si133": 62, "N140–Si133–O117": 84}, "imaginary_wavenumber_per_cm": 40, "bonded_neighbours_Å": {"O117": "H119 0.99, Ga90 1.87", "H118": "N140 1.04", "Si133": "H135 1.47, H136 1.47, H134 1.50, N140 1.87", "N140": "H118 1.04, C141 1.53, C138 1.54, Si133 1.87"}, "bader_charges_e": {"O117": -1.32, "H118": 0.48, "Si133": 2.89, "N140": -1.31}, "gap_eV": {"r²SCAN+rVV10": 3.03, "HSE06-D3(BJ)": 3.76}, "dipole_e_Å": -0.61, "other_bonds_since_the_reactants": "O117–H119 formed, and O113–H119 parted"}, {"state": "intermediate 2", "is": "a minimum", "energy_eV": -0.49, "lengths_Å": {"H118–N140": 1.03, "Si133–O117": 1.99, "O117–H118": 2.3, "Si133–N140": 1.9}, "other_bonds_since_the_reactants": "O117–H119 formed, and O113–H119 parted"}, {"state": "saddle 3", "is": "a saddle", "energy_eV": -0.33, "lengths_Å": {"H118–N140": 1.03, "Si133–O117": 1.87, "O117–H118": 2.3, "Si133–N140": 1.99}, "angles_deg": {"O117–H118–N140": 96, "Si133–N140–H118": 104, "H118–O117–Si133": 71, "N140–Si133–O117": 86}, "imaginary_wavenumber_per_cm": 210, "bonded_neighbours_Å": {"O117": "H119 1.02, Si133 1.87, Ga90 1.93", "H118": "N140 1.03", "Si133": "H136 1.47, H134 1.51, H135 1.51, O117 1.87, N140 1.99", "N140": "H118 1.03, C141 1.51, C138 1.52, Si133 1.99"}, "bader_charges_e": {"O117": -1.42, "H118": 0.45, "Si133": 2.93, "N140": -1.23}, "gap_eV": {"r²SCAN+rVV10": 2.9, "HSE06-D3(BJ)": 3.62}, "dipole_e_Å": -0.9, "other_bonds_since_the_reactants": "O117–H119 formed, and O113–H119 parted"}, {"state": "the path's end", "is": "a minimum", "energy_eV": -1.05, "lengths_Å": {"H118–N140": 1.02, "Si133–O117": 1.63, "O117–H118": 4.08, "Si133–N140": 3.72}, "bonded_neighbours_Å": {"O117": "Si133 1.63, Ga90 1.83", "H118": "N140 1.02", "Si133": "H136 1.48, H134 1.48, H135 1.50, O117 1.63", "N140": "H118 1.02, C138 1.47, C141 1.48"}, "bader_charges_e": {"O117": -1.54, "H118": 0.36, "Si133": 2.95, "N140": -1.04}, "gap_eV": {"r²SCAN+rVV10": 1.68, "HSE06-D3(BJ)": 2.5}, "dipole_e_Å": -1.24}, {"state": "the surface after the step", "is": "a minimum", "lengths_Å": {"Si133–O117": 1.63}, "stiff_vibrations_per_cm": [2167, 2201, 2240, 3385], "bonded_neighbours_Å": {"O117": "Si133 1.63, Ga90 1.84", "Si133": "H136 1.48, H134 1.49, H135 1.49, O117 1.63"}, "bader_charges_e": {"O117": -1.54, "Si133": 2.95}, "gap_eV": {"r²SCAN+rVV10": 3.03, "HSE06-D3(BJ)": 3.76}, "band_edges_from_the_vacuum_eV": {"r²SCAN+rVV10": {"highest_filled": -6.71, "lowest_empty": -3.69}, "HSE06-D3(BJ)": {"highest_filled": -7.31, "lowest_empty": -3.55}}, "dipole_e_Å": -1.34}, {"state": "the leaving gas", "is": "a molecule of C₆H₁₅N", "lengths_Å": {"H118–N140": 1.02}, "stiff_vibrations_per_cm": [1307, 1338, 1347, 1493, 2902, 3012, 3470], "bonded_neighbours_Å": {"H118": "N140 1.02", "N140": "H118 1.02, C141 1.46, C138 1.46"}, "bader_charges_e": {"H118": 0.33, "N140": -1.04}, "homo_lumo_gap_eV": {"r²SCAN+rVV10": 5.03, "HSE06-D3(BJ)": 5.45}}]}, "structures": {"about": "Positions in Å of the reacting groups and the atoms that hold them, with the vacuum along +z. The slab is periodic in its plane, so two bonded atoms may be printed a cell apart. The minima and saddles are r²SCAN+rVV10's.", "the path's start": "Ga90 4.58 1.58 15.34; O117 4.29 1.85 17.23; H118 4.51 1.33 18.06; H119 3.33 2.29 17.35; Si133 4.75 2.92 20.18; H134 4.73 3.34 21.61; H135 3.56 3.49 19.52; H136 5.98 3.47 19.56; C137 6.25 -0.89 19.85; C138 6.22 0.62 20.02; C139 7.00 1.05 21.27; N140 4.83 1.18 19.94; C141 3.73 0.35 20.51; C142 3.85 0.12 22.02; C143 2.37 0.95 20.20; H144 5.85 -1.41 20.73; H145 5.69 -1.20 18.97; H146 7.29 -1.20 19.74; H147 6.75 1.04 19.15; H148 6.56 0.65 22.18; H149 7.07 2.13 21.36; H150 8.03 0.67 21.19; H151 3.79 -0.62 20.01; H152 3.86 1.07 22.56; H153 4.75 -0.43 22.29; H154 2.99 -0.46 22.37; H155 2.25 1.15 19.14; H156 1.59 0.25 20.49; H157 2.20 1.88 20.75", "saddle 1": "Ga90 4.58 1.59 15.39; O117 4.33 1.81 17.27; H118 4.56 1.44 18.34; H119 3.42 2.26 17.36; Si133 4.72 3.09 20.09; H134 4.72 3.37 21.54; H135 3.52 3.66 19.46; H136 5.94 3.67 19.48; C137 6.21 -0.75 19.75; C138 6.19 0.76 19.84; C139 6.98 1.24 21.06; N140 4.79 1.34 19.73; C141 3.69 0.50 20.34; C142 3.84 0.28 21.84; C143 2.33 1.11 20.05; H144 5.80 -1.23 20.64; H145 5.66 -1.11 18.88; H146 7.25 -1.07 19.66; H147 6.71 1.13 18.95; H148 6.53 0.91 22.00; H149 7.07 2.33 21.10; H150 7.99 0.84 21.00; H151 3.74 -0.46 19.83; H152 3.83 1.23 22.38; H153 4.75 -0.25 22.11; H154 3.00 -0.31 22.20; H155 2.18 1.30 18.99; H156 1.56 0.40 20.36; H157 2.17 2.03 20.61", "saddle 2": "Ga90 4.58 1.59 15.43; O117 4.35 1.68 17.28; H118 4.22 -0.16 18.66; H119 3.46 2.11 17.36; Si133 4.81 1.98 19.51; H134 5.02 2.20 20.98; H135 3.67 2.86 19.23; H136 6.16 2.18 18.99; C137 5.57 -2.13 20.04; C138 5.80 -0.64 19.81; C139 6.74 -0.07 20.87; N140 4.49 0.14 19.62; C141 3.32 -0.26 20.51; C142 3.63 -0.22 22.00; C143 2.11 0.61 20.20; H144 5.28 -2.35 21.07; H145 4.83 -2.55 19.36; H146 6.51 -2.64 19.85; H147 6.28 -0.50 18.84; H148 6.32 -0.10 21.88; H149 7.05 0.95 20.65; H150 7.64 -0.69 20.86; H151 3.10 -1.29 20.21; H152 3.93 0.77 22.31; H153 4.40 -0.93 22.30; H154 2.72 -0.48 22.53; H155 1.93 0.70 19.12; H156 1.23 0.15 20.64; H157 2.22 1.60 20.63", "saddle 3": "Ga90 4.57 1.58 15.43; O117 4.23 1.60 17.33; H118 3.98 -0.31 18.60; H119 3.35 2.12 17.40; Si133 5.24 1.77 18.90; H134 5.46 2.02 20.37; H135 5.23 3.25 18.59; H136 6.50 1.21 18.39; C137 4.71 -2.29 20.25; C138 5.39 -0.99 19.82; C139 6.49 -0.58 20.80; N140 4.37 0.08 19.47; C141 3.21 0.24 20.42; C142 3.61 0.49 21.87; C143 2.32 1.36 19.91; H144 4.33 -2.24 21.27; H145 3.89 -2.55 19.58; H146 5.45 -3.09 20.20; H147 5.87 -1.17 18.86; H148 6.12 -0.34 21.79; H149 7.07 0.27 20.43; H150 7.17 -1.43 20.89; H151 2.65 -0.70 20.37; H152 4.24 1.37 21.98; H153 4.12 -0.36 22.32; H154 2.69 0.65 22.44; H155 1.95 1.13 18.91; H156 1.45 1.47 20.57; H157 2.84 2.32 19.90", "the path's end": "Ga90 4.56 1.59 15.42; O117 4.23 1.77 17.21; H118 0.67 1.22 19.12; H119 2.30 2.38 17.61; Si133 4.82 1.60 18.72; H134 4.37 2.74 19.55; H135 6.32 1.63 18.71; H136 4.43 0.32 19.35; C137 0.37 -0.71 20.85; C138 1.61 0.11 20.52; C139 2.52 0.27 21.73; N140 1.30 1.41 19.90; C141 0.67 2.41 20.79; C142 1.66 3.53 21.10; C143 -0.59 2.98 20.17; H144 -0.26 -0.20 21.59; H145 -0.24 -0.87 19.95; H146 0.63 -1.69 21.25; H147 2.18 -0.44 19.76; H148 2.00 0.76 22.56; H149 3.41 0.85 21.49; H150 2.84 -0.72 22.08; H151 0.38 1.93 21.74; H152 1.94 4.04 20.18; H153 2.57 3.14 21.55; H154 1.23 4.26 21.79; H155 -1.32 2.20 19.95; H156 -1.06 3.71 20.84; H157 -0.35 3.50 19.24"}, "notes_on_the_results": {"doubts": ["By the path's start, O113–H119 parted too. The equation doesn't show that, and the energies include it."]}, "run_times": ["search for the step's paths with the learned potential PET-MAD and D3(BJ) (157 atoms): 8,371 s on 16 vCPUs (Intel Xeon).", "first guesses at the step's saddles with the learned potential PET-MAD and D3(BJ) (157 atoms): 714 s on 16 vCPUs (AMD EPYC).", "searches for saddles and their ends with a learned potential, and not DFT, 3 runs (157 atoms): 27 to 383 s each on one shared H100.", "turning groups about their bonds, with no energies: 3 s on 4 vCPUs (Intel Xeon).", "relaxations with a learned potential, and not DFT, 2 runs (135 to 157 atoms): 24 to 34 s each on one shared H100.", "checks of the proposed structures with the learned potential PET-MAD and D3(BJ), 2 runs (157 atoms): 107 to 556 s each on 8 vCPUs (AMD EPYC).", "r²SCAN+rVV10 relaxation in our DFT code, with the learned potential PET-MAD choosing the steps, 10 runs (132 to 157 atoms): 77 to 221 s each on 16 vCPUs (AMD EPYC, Intel Xeon).", "r²SCAN+rVV10 single point in our DFT code, with a search for lower electronic states, 17 runs (132 to 157 atoms): 120 to 602 s each on 16 vCPUs (AMD EPYC, Intel Xeon, Intel Xeon 6975P-C).", "r²SCAN+rVV10 relaxation of a molecule in our DFT code, with the learned potential PET-MAD choosing the steps, 3 runs (22 to 25 atoms): 28 to 45 s each on 8 vCPUs (AMD EPYC).", "r²SCAN+rVV10 single point of a molecule in our DFT code, with a search for lower electronic states, 3 runs (22 to 25 atoms): 30 to 54 s each on 8 vCPUs (AMD EPYC, Intel Xeon).", "r²SCAN+rVV10 search for saddles and their ends in our DFT code, with the learned potential PET-MAD choosing the steps, 2 runs (157 atoms): 4,675 to 6,799 s each on 16 vCPUs (AMD EPYC, Intel Xeon).", "search for the lowest product with the learned potential PET-MAD and D3(BJ) (157 atoms): 756 s on 16 vCPUs (AMD EPYC).", "relaxations with the learned potential PET-MAD and D3(BJ) (135 atoms): 123 s on 16 vCPUs (Intel Xeon).", "rev-vdW-DF2 single point in our DFT code, with a search for lower electronic states, 2 runs (132 to 135 atoms): 108 to 136 s each on 16 vCPUs (AMD EPYC).", "RPBE single point in our DFT code, with a search for lower electronic states, 2 runs (132 to 135 atoms): 112 to 252 s each on 16 vCPUs (AMD EPYC, Intel Xeon).", "HSE06-D3(BJ) single point in our DFT code, with a search for lower electronic states (135 atoms): 29 s on one H100.", "ωB97M-V single point in our DFT code, with a search for lower electronic states (135 atoms): 70 s on one H100.", "rev-vdW-DF2 single point of a molecule in our DFT code, with a search for lower electronic states, 2 runs (22 to 25 atoms): 30 to 49 s each on 8 vCPUs (AMD EPYC, Intel Xeon).", "RPBE single point of a molecule in our DFT code, with a search for lower electronic states, 2 runs (22 to 25 atoms): 18 to 41 s each on 8 vCPUs (AMD EPYC, Intel Xeon).", "HSE06-D3(BJ) single point of a molecule in our DFT code, with a search for lower electronic states (25 atoms): 13 s on one H200.", "ωB97M-V single point of a molecule in our DFT code, with a search for lower electronic states (25 atoms): 18 s on one H200.", "HSE06-D3(BJ) single point of a molecule in our DFT code, with a search for lower electronic states (22 atoms): 103 s on 16 vCPUs (Intel Xeon).", "ωB97M-V single point of a molecule in our DFT code, with a search for lower electronic states (22 atoms): 77 s on 16 vCPUs (Intel Xeon).", "HSE06-D3(BJ) single point in our DFT code, with a search for lower electronic states (132 atoms): 24 s on one H200.", "ωB97M-V single point in our DFT code, with a search for lower electronic states (132 atoms): 68 s on one H200.", "rev-vdW-DF2 single points on 7 structures in our DFT code, with a search for lower electronic states (157 atoms): 734 s on 16 vCPUs (AMD EPYC).", "RPBE single points on 7 structures in our DFT code, with a search for lower electronic states (157 atoms): 1,256 s on 16 vCPUs (AMD EPYC).", "HSE06-D3(BJ) single points on 7 structures in our DFT code, with a search for lower electronic states (157 atoms): 186 s on one H100.", "ωB97M-V single points on 7 structures in our DFT code, with a search for lower electronic states (157 atoms): 478 s on one H100.", "r²SCAN+rVV10 force constants by finite differences in our DFT code, 8 runs (132 to 157 atoms): 434 to 2,930 s each on 16 vCPUs (AMD EPYC, AMD EPYC 9755, Intel Xeon).", "r²SCAN+rVV10 force constants by finite differences in our DFT code, 2 runs (22 to 25 atoms): 354 to 403 s each on 8 vCPUs (AMD EPYC, Intel Xeon)."]}